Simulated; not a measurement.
{"formula": "Nb2VSi6", "space_group": "C222", "property": "electric field gradients and quadrupole couplings", "method": {"name": "r²SCAN", "program": "dft", "known_error": "In our tests on 74 crystals, 83 quadrupole couplings of various elements lay typically 10% from the measured ones, and within 25% four times in five, though small ones can be far off."}, "notes": ["The gradients are for atoms at rest. Vzz is the tensor's principal value of largest size. A coupling is the size of eQVzz/h, for the isotope's tabulated quadrupole moment Q (Stone, IAEA, INDC(NDS)-0833, 2021). A site's number counts its element's sites in the structure's order."], "caution": "Some of these results are doubtful; see the notes after them.", "values": {"sites": {"Nb": {"Vzz_1e21_V_per_m2": -2.98, "asymmetry": 0.44, "Vzz_axis": "at 59° to its shortest bond (to Si)", "isotope": "93Nb", "quadrupole_coupling_size_MHz": 23.0, "highest_NQR_line_MHz": 3.78}, "V": {"Vzz_1e21_V_per_m2": 2.41, "asymmetry": 0.6, "isotope": "51V", "quadrupole_coupling_size_MHz": 3.02, "highest_NQR_line_MHz": 0.624}, "Si1": {"Vzz_1e21_V_per_m2": -3.11, "asymmetry": 0.13}, "Si2": {"Vzz_1e21_V_per_m2": -2.09, "asymmetry": 0.72}}}, "structure": {"cell": {"a": 4.691, "b": 8.229, "c": 6.496}, "sites": [["Nb", "4k", 0.25, 0.25, 0.6654], ["V", "2a", 0, 0, 0], ["Si", "4g", 0, 0.3422, 0], ["Si", "8l", 0.2434, 0.4227, 0.3269]], "relaxed_in": "r²SCAN", "starting_structure": "a calculated one from the Alexandria database"}, "ground_state": {"method": "r²SCAN", "program": "dft", "energy_above_hull_meV_per_atom": 25, "magnetic_order": "none"}, "notes_on_the_results": {"notes": ["By Löwdin's projections, Nb's d orbitals hold 4.69 electrons, and dxy + dx²−y² − (dxz + dyz)/2 − dz² is −0.10, with z along the axis of Vzz. These counts move charge from anions to cations, so they compare only between sites with like neighbours, and to about 0.03 electron. A positive imbalance makes Vzz more positive, but uneven p orbitals, which aren't counted, often outweigh it.", "At V, Si1 and Si2, a coarser mesh of k-points may change the gradient by up to a quarter, or by 0.04 × 10²¹ V/m² where it is small."]}, "run_times": {"this_property": ["r²SCAN single point with electric field gradients, 2 runs (9 atoms): 13 s (1,512 k-points) and 27 s (3,200 k-points) on 16 vCPUs (AMD EPYC).", "r²SCAN single point (9 atoms, 756 k-points): 37 s on 4 vCPUs (AMD EPYC).", "Together these used 13 vCPU-minutes."]}}